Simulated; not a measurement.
{"formula": "La4AuTe3", "space_group": "Cmmm", "property": "Bader charges", "method": {"name": "r²SCAN+rVV10, with Bader's analysis of the density", "program": "our DFT code", "known_error": "In our tests on over 100 crystals, our DFT code's and VASP's mean charges of an element differed by 0.01 e in the median, and by about 0.3 e at most, in perchlorates, where our DFT code's match a calculation with all the electrons."}, "notes": ["Sites are numbered by element in the order of the structure's list, and are given only where an element's atoms differ by 0.05 e or more.", "A Bader charge is not an oxidation state: in a salt it's usually smaller, and in an alloy it also counts how the atoms share the space.", "Our own script averages the atoms' charges, and gives any maximum of the density on a bond between two like atoms of a non-metal or metalloid to those atoms.", "Electrons between the atoms, as in an electride, count as an atom's unless the density has a maximum there.", "The values leave out spin–orbit coupling."], "caution": "The crystal's structure or ground state is in some doubt; see the notes after the results.", "structure": {"cell": {"a": 9.249, "b": 12.893, "c": 4.42}, "sites": [["La", "4g", 0.2685, 0, 0], ["La", "4j", 0, 0.2544, 0.5], ["Au", "2c", 0.5, 0, 0.5], ["Te", "2d", 0, 0, 0.5], ["Te", "4e", 0.25, 0.25, 0]], "relaxed_in": "r²SCAN+rVV10", "starting_structure": "a calculated one from the Alexandria database"}, "values": {"mean_charges_e": {"La": 1.54, "Au": -1.91, "Te": -1.41}, "charges_of_unlike_sites_e": {"Te1": -1.36, "Te2": -1.44}, "mean_basin_volumes_Å3": {"La": 24.4, "Au": 39.4, "Te": 42.2}}, "ground_state": {"method": "r²SCAN+rVV10", "program": "our DFT code", "energy_above_hull_meV_per_atom": 23, "magnetic_order": "ferromagnetic", "kind_of_order_is_decided_in_this_method": false}, "notes_on_the_results": {"notes": ["The remaining notes are on the crystal's structure and ground state.", "The magnetic order is undecided, since a rougher run with opposed spins, which are slight within the atomic spheres, ended near or below parallel spins and wasn't followed up. DFT often gives a metal weak moments that the real one lacks, so this one's may not be real."]}, "run_times": {"this_property": ["Our DFT code, r²SCAN+rVV10 single point with Bader charges (8 atoms, 336 k-points, spin-polarised): 42 s on 16 vCPUs (AMD EPYC)."]}}